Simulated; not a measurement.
{"material": "amorphous Ge₃₀Te₅₀S₂₀", "nominal_atomic_percent": {"Ge": 30.0, "S": 20.0, "Te": 50.0}, "how_its_cells_were_made": "A learned potential (a NEP) cooled 6 melts of about 100 atoms (starting temperature 1200 K) at 0.7 K/ps, under 0.3 GPa, and another, PET-MAD, annealed them. VASP, in r²SCAN+rVV10 without spin, then relaxed each glass's atoms and volume at 0 K. The melts were cooled under a load, which was chosen to bring six trial glasses near their measured densities. So fast a quench leaves more disorder than a real glass has, and the composition may really crystallise or unmix.", "cell": "Number 2 of 6. One cell's values scatter about the glass's.", "atoms_in_the_cell": {"Ge": 30, "S": 20, "Te": 50}, "structure": {"method": "A learned potential's quench, last relaxed in r²SCAN+rVV10 by our DFT code.", "cubic_cell_side_angstrom": 14.717, "positions_angstrom": {"Ge": [[3.23, 12.13, 9.71], [9.35, 14.39, 0.47], [12.8, 7.65, 1.85], [3.39, 12.61, 3.46], [3.56, 1.12, 10.85], [0.68, 0.41, 2.63], [11.93, 10.82, 6.02], [1.26, 6.88, 9.37], [9.77, 6.08, 11.56], [5.91, 6.07, 4.71], [5.78, 8.35, 9.98], [0.77, 4.36, 2.13], [7.3, 6.09, 12.14], [9.39, 3.57, 9.13], [14.18, 13.24, 5.24], [4.79, 7.83, 14.33], [10.12, 12.46, 12.26], [10.77, 9.05, 13.68], [2.59, 3.65, 8.13], [13.41, 12.92, 10.51], [6.93, 12.93, 1.46], [1.18, 10.58, 9.77], [8.82, 9.97, 8.02], [7.86, 3.18, 5.59], [0.67, 0.54, 12.82], [0.34, 4.23, 5.63], [2.29, 4.35, 12.02], [6.78, 0.58, 9.0], [2.76, 4.37, 4.92], [9.2, 14.25, 9.42]], "S": [[8.28, 13.2, 11.25], [9.11, 12.74, 1.95], [1.63, 8.87, 8.34], [10.95, 14.04, 13.63], [9.8, 5.74, 9.31], [3.97, 3.2, 6.42], [7.19, 14.41, 14.5], [2.07, 6.65, 11.44], [3.56, 6.39, 4.63], [6.92, 7.92, 13.36], [5.69, 0.51, 11.04], [6.35, 3.82, 4.1], [14.38, 11.95, 8.69], [2.85, 1.39, 12.97], [2.68, 5.87, 7.96], [3.75, 3.28, 10.05], [9.3, 10.74, 13.48], [11.46, 11.74, 10.63], [5.96, 6.15, 10.33], [13.58, 13.72, 3.1]], "Te": [[4.95, 12.0, 7.65], [5.01, 0.02, 7.18], [14.7, 9.65, 11.85], [6.95, 3.28, 8.19], [11.23, 7.77, 3.97], [0.55, 10.53, 2.68], [11.69, 13.34, 6.68], [8.78, 12.49, 7.22], [4.97, 8.65, 7.51], [2.06, 14.05, 5.24], [11.13, 2.7, 7.38], [14.49, 10.55, 5.62], [0.15, 12.49, 12.67], [13.67, 6.35, 6.37], [14.45, 2.27, 11.04], [4.12, 5.12, 14.06], [11.03, 4.0, 12.57], [6.39, 7.06, 2.21], [6.51, 3.91, 13.29], [11.63, 7.94, 11.5], [13.69, 3.21, 3.65], [10.04, 4.58, 5.69], [5.78, 13.62, 3.72], [9.17, 2.34, 11.38], [5.73, 10.77, 0.7], [0.13, 4.15, 14.36], [6.55, 9.68, 3.17], [10.78, 0.59, 3.96], [4.74, 11.84, 11.84], [1.92, 14.4, 9.5], [14.04, 1.43, 0.22], [0.33, 2.52, 7.56], [2.63, 13.45, 1.05], [11.78, 5.67, 0.52], [9.49, 7.2, 0.3], [13.58, 5.98, 9.07], [10.15, 1.88, 1.6], [3.87, 9.24, 11.65], [1.27, 7.17, 14.48], [8.02, 9.54, 10.46], [12.8, 9.83, 0.41], [8.31, 0.66, 5.22], [7.49, 8.3, 6.43], [3.11, 10.03, 3.72], [12.45, 0.63, 10.01], [3.04, 3.2, 2.63], [0.7, 7.06, 2.47], [11.31, 9.17, 7.91], [1.87, 10.96, 0.14], [10.51, 10.37, 3.89]]}}, "density": {"method": "The volume that VASP's r²SCAN+rVV10 gave after the learned potential's quench.", "known_error": "It was about 4% under the measured density in 32 chalcogenide glasses and films.", "g_per_cm3": 4.79}, "thermal_conductivity": {"method": "Calculated by the harmonic theory of Allen and Feldman, in r²SCAN+rVV10 without spin, by our plane-wave PAW DFT code. That relaxed the cell's atoms again at its volume, to 0.003 eV/Å, and found its force constants by perturbation theory, at 300 eV and Γ. They were interpolated to 4×4×4 wavevectors, with the long-ranged forces of the Born charges. A mode's diffusivity sums its couplings to the others by the heat flux, and we gave that sum's delta function a Gaussian's standard deviation of 0.38 meV, which is four spacings of the lower half of the modes. The modes have Bose–Einstein statistics, and the structure is frozen at every temperature. Anharmonicity, the long free paths of sound waves, any electrons' heat and a film's interfaces are left out.", "known_error": "It usually reads low, and it failed its check on changes. For about 35 chalcogenide glasses and films at room temperature, it gave a median of about 0.75 of the measured value, and 0.6 to 1.15 for eight in ten. Most bulk selenides read about 0.7, as did Ge₂Sb₂Te₅, the best-measured film, while one laboratory's films and two Te-rich glasses mostly read high. It followed the changes among bulk Ge–Ga–Se glasses, but among like tellurides it did worse than assuming none. Other temperatures are unchecked, and many such glasses soften or crystallise below 600 K.", "at_300_k_w_per_m_k": 0.129, "along_x_y_and_z_at_300_k_w_per_m_k": [0.129, 0.127, 0.13], "by_temperature_w_per_m_k": {"100 K": 0.118, "150 K": 0.124, "200 K": 0.127, "250 K": 0.128, "300 K": 0.129, "400 K": 0.129, "500 K": 0.13, "600 K": 0.13}}, "dielectric_response": {"method": "Perturbation theory in r²SCAN+rVV10 by our DFT code, on one shifted k-point, with the ions' part from the harmonic modes at Γ. One soft mode can dominate that part in a cell.", "known_error": "These weren't checked against measurements, and defect levels in a quenched cell's gap can inflate them. In 99 chalcogenide cells the electronic constant was a median 6% above that of a method in VASP, and the static one 9%. In this cell, the program warned that the k-points may be too few for this response.", "electronic_dielectric_constant": 11.5, "static_dielectric_constant": 21.4, "mean_born_charges_e": {"Ge": 2.31, "S": -2.15, "Te": -0.53}}, "run_times": ["r²SCAN+rVV10 relaxation, perturbation theory with a field and Allen–Feldman sums in our DFT code (100 atoms): 995 s on 16 vCPUs (AMD EPYC)."]}